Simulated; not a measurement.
{"formula": "Rb3MgHg2F9", "space_group": "P-3m1", "property": "spin–orbit splittings at the band edges", "method": {"name": "r²SCAN with spin–orbit coupling", "program": "dft", "known_error": "In our tests on 11 semiconductors with no atom heavier than tellurium, r²SCAN's split-off energies were typically 5% under the measured ones (in Carrier and Wei, arXiv:cond-mat/0403409), while its gaps are usually too narrow, and its spin splittings have had only one test against measurement (Sakano et al., arXiv:1205.3005)."}, "notes": ["The bands, and so the gap, were made self-consistent with spin–orbit coupling, with no atom moved.", "The crystal has an inversion, which with time reversal keeps every level twofold, so no band's spins are split.", "The remaining notes are on the crystal's structure and ground state.", "The gap of a halide in r²SCAN is typically 25 to 35% too narrow, by our tests.", "With spin–orbit coupling a gap in r²SCAN is usually too narrow, so it needn't be nearer the real one than the gap without."], "values": {"r²SCAN_gap_without_the_coupling_eV": 2.55, "r²SCAN_gap_with_the_coupling_eV": 2.43, "valence_top_at": "A", "conduction_bottom_at": "Γ", "valence_spin_splitting_meV": 0, "valence_spin_splitting_coefficient_α_eV_Å": 0, "conduction_spin_splitting_meV": 0, "conduction_spin_splitting_coefficient_α_eV_Å": 0}, "structure": {"cell": {"a": 6.16, "c": 7.574}, "sites": [["Rb", "1a", 0, 0, 0], ["Rb", "2d", "1/3", "2/3", 0.3269], ["Mg", "1b", 0, 0, 0.5], ["Hg", "2d", "1/3", "2/3", 0.8121], ["F", "3e", 0.5, 0, 0], ["F", "6i", 0.1528, 0.8472, 0.6508]], "relaxed_in": "r²SCAN", "starting_structure": "a calculated one from the Alexandria database"}, "ground_state": {"method": "r²SCAN", "program": "dft", "energy_above_hull_meV_per_atom": 4, "magnetic_order": "none"}, "notes_on_the_results": {"notes": ["Without the coupling, neither edge is a threefold level that lies clear of the other bands, so no split-off energy is given."]}, "run_times": {"this_property": ["r²SCAN+SOC single point with band energies (15 atoms, 36 k-points, with a search for the band edges over many further k-points): 16 s on 16 vCPUs (Intel Xeon)."]}}